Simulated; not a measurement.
{"formula": "K2CaCuCl5", "space_group": "Cmc2_1", "property": "band gap", "method": {"name": "HSE06, without phonons or spin–orbit coupling, but for the values that name the coupling", "program": "dft"}, "notes": ["The remaining notes are on the crystal's structure and ground state.", "r²SCAN binds monovalent Cu in halides too weakly against divalent Cu and the metal, by 0.3 to 0.5 eV for each Cu atom in our tests against measurement. So it makes the real CuCl, CuBr and CuI unstable, and halides with less Cu too stable."], "structure": {"cell": {"a": 4.026, "b": 17.697, "c": 12.688}, "sites": [["K", "4a", 0, 0.1127, 0], ["K", "4a", 0, 0.1266, 0.3657], ["Ca", "4a", 0, 0.1996, 0.6744], ["Cu", "4a", 0, 0.4671, 0.2437], ["Cl", "4a", 0, 0.0438, 0.6599], ["Cl", "4a", 0, 0.2958, 0.0291], ["Cl", "4a", 0, 0.3077, 0.3208], ["Cl", "4a", 0, 0.3513, 0.6811], ["Cl", "4a", 0, 0.5023, 0.4129]], "relaxed_in": "r²SCAN+rVV10", "starting_structure": "a calculated one from the Alexandria database"}, "values": {"band_gap_eV": 4.14, "gap_type": "direct", "valence_top_at": "Γ", "conduction_bottom_at": "Γ", "least_direct_gap_eV": 4.14, "band_gap_with_spin_orbit_eV": 4.06}, "ground_state": {"method": "r²SCAN+rVV10", "program": "dft", "energy_above_hull_meV_per_atom": 11, "band_gap_eV": 2.74, "magnetic_order": "none"}, "notes_on_the_results": {"notes": ["The gap with spin–orbit coupling is HSE06's, less the 0.08 eV that the coupling takes from the gap in r²SCAN on this structure."], "on_the_method": {"known_error": "In our tests on ten ionic halides to which it gave 4 to 6 eV, HSE06 was 1.1 to 2.6 eV narrower than the measured band gap."}}, "run_times": {"this_property": ["HSE06 single point with band energies (18 atoms, 24 k-points, bands at 2 k-points): 23 s on 16 vCPUs (AMD EPYC).", "r²SCAN single point (18 atoms, 24 k-points): 25 s on 4 vCPUs (Intel Xeon).", "r²SCAN single point (18 atoms, 120 k-points): 10 s on 16 vCPUs (AMD EPYC).", "r²SCAN single point with band energies (18 atoms, 24 k-points, bands at 48 k-points): 23 s on 16 vCPUs (Intel Xeon).", "r²SCAN single point with band energies (18 atoms, 24 k-points, bands at 4 k-points): 25 s on 4 vCPUs (Intel Xeon).", "r²SCAN+SOC single point with band energies (18 atoms, 24 k-points, with a search for the band edges over many further k-points): 2.4 min on 16 vCPUs (Intel Xeon).", "Together these used 57 vCPU-minutes.", "Of these, the runs added for a study of the band edges with spin–orbit coupling (methods run: r²SCAN, r²SCAN+SOC) used 51 vCPU-minutes.", "A calculation may also rest on runs that weren't added for it."]}}